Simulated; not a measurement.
{"series": "Loss of OtBu from Sn(OtBu)Z3 as a radical, in the gas", "what_changes": "the ligand Z, which stays", "about": "These values are gathered from the members' own records, and the series may have further members that aren't given here. A pair of members is compared in the methods that have both. The methods disagree on it if two put it in opposite orders, each by more than any stated margin, and it's otherwise too close to tell if one is within that margin. Signs are counted likewise. A percentage is null where the mean size is within the margin. Agreement between methods doesn't show that they're right.", "quantities": [{"quantity": "the reaction's enthalpy at 298 K, in kJ/mol", "methods_and_checks": ["Single points, in Gaussian bases, on PBE0-D3(BJ) structures, with shared vibrational and spin–orbit terms. CCSD(T) is in a triple-zeta basis, with MP2's correction to quadruple zeta. A member may never have been made. The check that follows covers only the members that are marked as within it. On 36 measured main-group bond enthalpies (nearly all to H, halogens or alkyls, and none of them to Ga or In), ωB97M-V is off by a mean of 10 kJ/mol (3.1%), and passes the marks that were set beforehand."], "members": [{"member": "SnH3(OtBu) (Z = H)", "ωB97M-V": 324.0, "PBE0-D3(BJ)": 308.8, "r²SCAN-D4": 303.3, "ωB97M(2)": 333.5, "CCSD(T)": 334.7}, {"member": "SnMe3(OtBu) (Z = Me)", "ωB97M-V": 348.3, "PBE0-D3(BJ)": 330.3, "r²SCAN-D4": 324.8, "ωB97M(2)": 356.8, "CCSD(T)": 359.5}, {"member": "SnCl3(OtBu) (Z = Cl)", "ωB97M-V": 310.2, "PBE0-D3(BJ)": 291.3, "r²SCAN-D4": 286.1, "ωB97M(2)": 324.0, "CCSD(T)": 324.9}, {"member": "Sn(OtBu)4 (Z = OtBu, tert-butoxo)", "ωB97M-V": 331.6, "PBE0-D3(BJ)": 308.0, "r²SCAN-D4": 297.6, "ωB97M(2)": 338.0}], "agreement": {"margin": 4.0, "all methods": {"on_each_member's_sign": {"agree": 4, "disagree": 0}, "on_each_pair's_order": {"agree": 5, "disagree": 1}}, "PBE0-D3(BJ) against ωB97M-V": {"on_each_member's_sign": {"agree": 4, "disagree": 0}, "on_each_pair's_order": {"agree": 5, "disagree": 0, "too_close_to_tell": 1}, "mean_difference": -18.9, "mean_absolute_difference_as_percent_of_the_mean_size": 5.8, "mean_absolute_difference_in_changes_between_members_as_percent_of_their_mean_size": 21.4}, "r²SCAN-D4 against ωB97M-V": {"on_each_member's_sign": {"agree": 4, "disagree": 0}, "on_each_pair's_order": {"agree": 5, "disagree": 1}, "mean_difference": -25.6, "mean_absolute_difference_as_percent_of_the_mean_size": 7.8, "mean_absolute_difference_in_changes_between_members_as_percent_of_their_mean_size": 33.2}, "ωB97M(2) against ωB97M-V": {"on_each_member's_sign": {"agree": 4, "disagree": 0}, "on_each_pair's_order": {"agree": 6, "disagree": 0}, "mean_difference": 9.55, "mean_absolute_difference_as_percent_of_the_mean_size": 2.9, "mean_absolute_difference_in_changes_between_members_as_percent_of_their_mean_size": 19.0}, "CCSD(T) against ωB97M-V": {"on_each_member's_sign": {"agree": 3, "disagree": 0}, "on_each_pair's_order": {"agree": 3, "disagree": 0}, "mean_difference": 12.2, "mean_absolute_difference_as_percent_of_the_mean_size": 3.7, "mean_absolute_difference_in_changes_between_members_as_percent_of_their_mean_size": 10.5}}}, {"quantity": "the length of the bond that breaks, in Å", "methods_and_checks": ["Relaxed in PBE0-D3(BJ), in the DFT code. On 33 measured gas-phase bond lengths, PBE0-D3(BJ) is off by a mean of 0.009 Å (0.5%), and passes the marks that were set beforehand."], "members": [{"member": "SnH3(OtBu) (Z = H)", "PBE0-D3(BJ)": 1.969}, {"member": "SnMe3(OtBu) (Z = Me)", "PBE0-D3(BJ)": 1.983}, {"member": "SnCl3(OtBu) (Z = Cl)", "PBE0-D3(BJ)": 1.927}, {"member": "Sn(OtBu)4 (Z = OtBu, tert-butoxo)", "PBE0-D3(BJ)": 1.95}]}]}